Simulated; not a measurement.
{"material": "ZrO2 with Ge on 6.25% of the cation sites, as a (001) film at -2% biaxial strain", "wanted": "its permittivity, stiffness and piezoelectric constants", "series": ["Fluorite oxides with 2 Ge on cation sites, in a cell of 32 formula units, as a (001) film at -2% strain: the host changes", "ZrO2 with 2 X on cation sites, in a cell of 32 formula units, as a (001) film at -2% strain: the element X changes", "ZrO2 with 2 Ge on cation sites, in a cell of 32 formula units, as a (001) film: the strain changes", "ZrO2 with n Ge on cation sites, in a cell of 32 formula units, as a (001) film at -2% strain: the number n changes"], "method": "Plane-wave PAW DFT in our DFT code, at 0 K, in a neutral periodic cell of 32 formula units, Zr30Ge2O64, with a smooth cutoff centred at 570 eV (510 in HSE06). Structures were searched with the learned potential PET-MAD, and relaxed on the forces of r²SCAN+rVV10. The cations are in one fixed quasi-random arrangement. The search for the tetragonal phase leans against forms in which Hf and Zr lose their eighth bond, so such a form can lie lower. The film is a bulk cell with no surfaces, whose plane is held at this strain from the same composition's stress-free polar phase (positive is tensile). It can stretch and shear out of that plane. The other phases are clamped to that plane, each in the lowest of the orientations that fit it best. One that wasn't found may last in an orientation that fits less well. Values in r²SCAN, PBEsol and LDA are each relaxed again in that functional, on its own lattice. Gaps are between the last filled and the first empty level on four k-points that include Γ, after a search for lower electronic states, and HSE06's are on the r²SCAN+rVV10 structures. Optical permittivities and Born charges are by perturbation theory, on k-points that our DFT code refines. The ions' harmonic response, the stiffness and the Berry phases are by finite differences on the k-point (¼, ¼, ¼).", "definitions": "Permittivities are relative and at fixed strain, stiffnesses are at fixed field, and piezoelectric constants are the proper ones. All are those of one domain, with no part from moving walls, hopping defects or a change of phase. Axes 1, 2 and 3 are x, y and z, which lie along or near each cell's a, b and c. In the polar phase a is the long axis, and c points along the polarisation as counted from the fluorite structure. The tetragonal phase has a cell like the fluorite's, and its fourfold axis is that of its largest shift, which is usually a. d33f is along the normal of the film, with the plane across it clamped. A mean is a third of the trace. Stiffnesses are the slopes of the stress in the strained state, and C13 is that of σ3. The effective polar frequency is that at which one vibration with all the Born charges' strength would give the ions' part of the permittivity. The shifts are means along axis 3, for a field or a strain along it, and linearity is tested only there. Coordinations are Hoppe's effective ones.", "known_errors": ["Mean errors of r²SCAN+rVV10 against measurements at room temperature, with marks that were set beforehand: monoclinic and polar fluorites' static permittivity, 17% on 4 values (mark 25%); bulk yttria-stabilised zirconia's static permittivity, 21% on 4 values (mark 20%) and 44% on 1 change with doping, which misses; doped tetragonal and cubic films' static permittivity, 41% on 6 values (mark 25%), which misses; yttria-stabilised zirconia's optical permittivity, 9% on 1 value (mark 10%).", "For HfO2 and its alloys alone, the sizes were off by these amounts: static permittivity −31 to +145% (8 values).", "For ZrO2 and its alloys alone, the sizes were off by these amounts: static permittivity −11 to +27% (6 values); optical permittivity +9% (1 value).", "Laboratories differ by up to about half on these permittivities. Stiffnesses, piezoelectric constants, strained films and uncompensated vacancies weren't checked against measurements.", "Against denser k-meshes, in one or two doped cells, the semilocal permittivities, stiffnesses and e33 moved by 0.2% at most, and the shears' e by under 2%, but the one k-point splits tetragonal HfO2's two equal principal values by up to 6%.", "In 16 polar cells VASP, along our DFT code's patterns of shifts, differed on average by 2.9% in the ions' part of ε33, 3.7% in e33 and 0.6% in C33.", "In 3 doped hafnias, the standard deviation between two or three quasi-random arrangements was 0 to 2% in the monoclinic phase's mean static permittivity, 1 to 5% in the polar one's, 18 to 39% in the tetragonal one's and 7 to 43% in e33.", "In 5 doped zirconias, the standard deviation between two or three quasi-random arrangements was 0 to 1% in the monoclinic phase's mean static permittivity, 1 to 10% in the polar one's, 2 to 7% in the tetragonal one's and 3 to 32% in e33."], "phases": {"polar orthorhombic (Pca2₁)": {"mean_static_permittivity": {"r²SCAN+rVV10": 24.5, "r²SCAN": 25.3, "PBEsol": 25.5, "LDA": 24.2}, "static_permittivity_normal_to_the_film": {"r²SCAN+rVV10": 29.4, "r²SCAN": 30.4, "PBEsol": 29.8, "LDA": 28.6}, "static_permittivity_11_22_33": {"r²SCAN+rVV10": [19.4, 24.7, 29.4], "r²SCAN": [19.8, 25.8, 30.4], "PBEsol": [20.5, 26.3, 29.8], "LDA": [19.4, 24.8, 28.6]}, "mean_optical_permittivity": {"r²SCAN+rVV10": 5.01, "r²SCAN": 4.99, "PBEsol": 5.48, "LDA": 5.46}, "e33_C_per_m2": {"r²SCAN+rVV10": -1.31, "r²SCAN": -1.13, "PBEsol": -1.19, "LDA": -1.47}, "e31_C_per_m2": {"r²SCAN+rVV10": -1.47, "r²SCAN": -1.68, "PBEsol": -1.3, "LDA": -0.96}, "e32_C_per_m2": {"r²SCAN+rVV10": -2.35, "r²SCAN": -2.26, "PBEsol": -2.18, "LDA": -2.23}, "e15_C_per_m2": {"r²SCAN+rVV10": -0.15, "r²SCAN": -0.21, "PBEsol": -0.13, "LDA": -0.05}, "e24_C_per_m2": {"r²SCAN+rVV10": 0.94, "r²SCAN": 0.97, "PBEsol": 0.98, "LDA": 1.02}, "d33f_pm_per_V": {"r²SCAN+rVV10": -3.19, "r²SCAN": -2.75, "PBEsol": -3.0, "LDA": -3.57}, "C11_C22_C33_GPa": {"r²SCAN+rVV10": [400, 385, 411], "r²SCAN": [378, 386, 412], "PBEsol": [390, 374, 398], "LDA": [425, 392, 415]}, "C23_C13_C12_GPa": {"r²SCAN+rVV10": [146, 123, 175], "r²SCAN": [146, 115, 165], "PBEsol": [144, 125, 174], "LDA": [151, 141, 195]}, "C44_C55_C66_GPa": {"r²SCAN+rVV10": [86, 85, 130], "r²SCAN": [84, 78, 124], "PBEsol": [80, 81, 125], "LDA": [84, 88, 134]}, "gap_eV": {"r²SCAN+rVV10": 4.23, "r²SCAN": 4.25, "PBEsol": 3.6, "LDA": 3.62, "HSE06": 5.38}, "lattice_constants_A": {"r²SCAN+rVV10": [5.19, 4.941, 5.133], "r²SCAN": [5.212, 4.952, 5.144], "PBEsol": [5.173, 4.932, 5.125], "LDA": [5.123, 4.898, 5.09]}, "what_explains_them_in_r²SCAN+rVV10": {"angles_deg": [90.8, 90.0, 90.0], "volume_per_cation_site_A3": 32.91, "density_g_per_cm3": 6.159, "by_element": {"Ge": {"coordination": 5.7, "bond_A": 1.919, "bader_charge_e": 2.53, "mean_born_charge_e": 4.48, "shift_against_O_pm_per_MV_per_cm": 0.46, "shift_against_O_pm_per_percent_of_strain": -0.59}, "Zr": {"coordination": 6.6, "bond_A": 2.126, "bader_charge_e": 2.69, "mean_born_charge_e": 5.36, "shift_against_O_pm_per_MV_per_cm": 1.03, "shift_against_O_pm_per_percent_of_strain": -1.04}, "O": {"coordination": 3.3, "bond_A": 2.106, "bader_charge_e": -1.34, "mean_born_charge_e": -2.65}}, "mean_stress_in_the_plane_GPa": -8.8, "anions'_mean_polar_shift_A": 0.26, "effective_polar_frequency_per_cm": 312, "ions'_part_of_the_permittivity_33": {"linear": 24.3, "between fields of ±1 MV/cm": 24.4}, "with_the_ions_clamped": {"e33_C_per_m2": 0.65, "C33_GPa": 451}, "ions'_part_of_e33_C_per_m2": {"linear": -1.96, "between strains of ±0.5%": -1.96}}}, "tetragonal (P4₂/nmc)": {"orientation": "It has its fourfold axis in the film's plane.", "mean_static_permittivity": {"r²SCAN+rVV10": 34.2, "r²SCAN": 37.4, "PBEsol": 36.3, "LDA": 31.8}, "static_permittivity_normal_to_the_film": {"r²SCAN+rVV10": 43.7, "r²SCAN": 49.8, "PBEsol": 45.2, "LDA": 35.7}, "static_permittivity's_principal_values": {"r²SCAN+rVV10": [19.6, 39.4, 43.8], "r²SCAN": [19.2, 43.2, 49.9], "PBEsol": [21.3, 42.3, 45.4], "LDA": [22.4, 35.7, 37.2]}, "mean_optical_permittivity": {"r²SCAN+rVV10": 5.05, "r²SCAN": 5.02, "PBEsol": 5.52, "LDA": 5.52}, "gap_eV": {"r²SCAN+rVV10": 4.69, "r²SCAN": 4.7, "PBEsol": 4.13, "LDA": 4.08, "HSE06": 5.84}, "lattice_constants_A": {"r²SCAN+rVV10": [5.19, 4.941, 5.119], "r²SCAN": [5.212, 4.952, 5.129], "PBEsol": [5.173, 4.932, 5.108], "LDA": [5.123, 4.898, 5.07]}, "share_of_Hf_and_Zr_with_eight_bonds_of_those_that_vacancies_allow": {"r²SCAN+rVV10": 1.0, "r²SCAN": 1.0, "PBEsol": 1.0, "LDA": 1.0}, "what_explains_them_in_r²SCAN+rVV10": {"angles_deg": [90.0, 89.8, 90.0], "volume_per_cation_site_A3": 32.82, "density_g_per_cm3": 6.176, "by_element": {"Ge": {"coordination": 4.0, "bond_A": 1.794, "bader_charge_e": 2.49, "mean_born_charge_e": 3.91, "shift_against_O_pm_per_MV_per_cm": 0.55}, "Zr": {"coordination": 6.7, "bond_A": 2.138, "bader_charge_e": 2.7, "mean_born_charge_e": 5.44, "shift_against_O_pm_per_MV_per_cm": 1.53}, "O": {"coordination": 3.1, "bond_A": 2.098, "bader_charge_e": -1.34, "mean_born_charge_e": -2.67}}, "mean_stress_in_the_plane_GPa": -6.5, "anions'_mean_tetragonal_shift_along_a_b_c_A": [0.27, 0.0, 0.1], "effective_polar_frequency_per_cm": 255, "ions'_part_of_the_permittivity_33": {"linear": 38.4, "between fields of ±1 MV/cm": 38.5}}}, "monoclinic (P2₁/c)": {"orientation": "It has its long axis (when stress-free) along the film's normal and its twofold axis in the film's plane.", "mean_static_permittivity": {"r²SCAN+rVV10": 19.1, "r²SCAN": 19.6, "PBEsol": 19.9, "LDA": 18.8}, "static_permittivity_normal_to_the_film": {"r²SCAN+rVV10": 16.1, "r²SCAN": 16.5, "PBEsol": 16.8, "LDA": 15.9}, "static_permittivity's_principal_values": {"r²SCAN+rVV10": [15.9, 20.4, 21.1], "r²SCAN": [16.3, 21.0, 21.4], "PBEsol": [16.6, 21.1, 22.0], "LDA": [15.7, 19.8, 20.9]}, "mean_optical_permittivity": {"r²SCAN+rVV10": 4.88, "r²SCAN": 4.85, "PBEsol": 5.31, "LDA": 5.3}, "gap_eV": {"r²SCAN+rVV10": 3.9, "r²SCAN": 3.93, "PBEsol": 3.32, "LDA": 3.32, "HSE06": 4.99}, "lattice_constants_A": {"r²SCAN+rVV10": [5.19, 4.941, 5.364], "r²SCAN": [5.212, 4.952, 5.389], "PBEsol": [5.173, 4.932, 5.369], "LDA": [5.123, 4.898, 5.317]}, "what_explains_them_in_r²SCAN+rVV10": {"angles_deg": [97.5, 90.0, 90.0], "volume_per_cation_site_A3": 34.09, "density_g_per_cm3": 5.945, "by_element": {"Ge": {"coordination": 5.7, "bond_A": 1.92, "bader_charge_e": 2.53, "mean_born_charge_e": 4.5, "shift_against_O_pm_per_MV_per_cm": 0.52}, "Zr": {"coordination": 6.5, "bond_A": 2.122, "bader_charge_e": 2.68, "mean_born_charge_e": 5.29, "shift_against_O_pm_per_MV_per_cm": 0.45}, "O": {"coordination": 3.3, "bond_A": 2.106, "bader_charge_e": -1.33, "mean_born_charge_e": -2.62}}, "mean_stress_in_the_plane_GPa": -6.2, "effective_polar_frequency_per_cm": 359, "ions'_part_of_the_permittivity_33": {"linear": 11.5, "between fields of ±1 MV/cm": 11.5}}}}, "changes": {"from": "ZrO2 with Ge on 6.25% of the cation sites, as a (001) film at 0% biaxial strain", "the polar phase's static permittivity normal to the film": {"r²SCAN+rVV10": -1.7, "r²SCAN": -1.9, "PBEsol": -1.6, "LDA": -0.6, "methods_agree_on_the_sign": "yes"}, "the polar phase's e33, in C/m²": {"r²SCAN+rVV10": 0.57, "r²SCAN": 0.61, "PBEsol": 0.57, "LDA": 0.48, "methods_agree_on_the_sign": "yes"}, "the polar phase's d33 with its plane clamped, in pm/V": {"r²SCAN+rVV10": 1.77, "r²SCAN": 1.86, "PBEsol": 1.81, "LDA": 1.56, "methods_agree_on_the_sign": "yes"}, "the tetragonal phase's static permittivity normal to the film, with its fourfold axis in the film's plane": {"r²SCAN+rVV10": -5.0, "PBEsol": -6.4, "LDA": -11.4, "methods_agree_on_the_sign": "no", "note": "In at least one method the other case's tetragonal cell is far from its pure phase."}, "the monoclinic phase's static permittivity normal to the film, with its long axis (when stress-free) along the film's normal and its twofold axis in the film's plane": {"r²SCAN+rVV10": -0.8, "r²SCAN": -1.0, "PBEsol": -0.8, "LDA": -0.5, "methods_agree_on_the_sign": "yes"}}, "r²SCAN+rVV10_structure_of_the_polar_phase": {"cell_A": [[10.38, 0.0, 0.0], [0.0, 9.883, 0.0], [0.003, -0.147, 10.266]], "fractional_positions": {"Ge": "0.9668 0.0021 0.9878; 0.7819 0.5038 0.7325", "Zr": "0.9838 0.9904 0.5010; 0.0133 0.7657 0.7560; 0.0188 0.7617 0.2470; 0.9793 0.4894 0.9974; 0.9913 0.4958 0.4965; 0.0100 0.2590 0.7455; 0.0153 0.2527 0.2475; 0.7612 0.9906 0.7505; 0.7685 0.9940 0.2439; 0.7376 0.7503 0.9940; 0.7352 0.7615 0.4970; 0.7689 0.4882 0.2546; 0.7300 0.2627 0.9970; 0.7379 0.2644 0.5070; 0.4896 0.9879 0.0007; 0.4860 0.9920 0.5024; 0.5131 0.7495 0.7476; 0.5188 0.7554 0.2501; 0.4793 0.4867 0.0067; 0.4844 0.4921 0.5041; 0.5121 0.2610 0.7543; 0.5188 0.2591 0.2559; 0.2657 0.9910 0.7569; 0.2705 0.9886 0.2531; 0.2355 0.7586 0.0045; 0.2343 0.7611 0.5043; 0.2607 0.4920 0.7530; 0.2641 0.4870 0.2517; 0.2307 0.2482 0.9988; 0.2365 0.2572 0.5005", "O": "0.8636 0.8613 0.8740; 0.8817 0.8557 0.6232; 0.8669 0.8544 0.3686; 0.9048 0.8705 0.1128; 0.9272 0.5922 0.8135; 0.8153 0.5918 0.5732; 0.9351 0.5906 0.3225; 0.8188 0.5933 0.0793; 0.8443 0.3721 0.8625; 0.8865 0.3677 0.6245; 0.8709 0.3521 0.3746; 0.8827 0.3505 0.1191; 0.9307 0.0960 0.8323; 0.8212 0.0979 0.5818; 0.9349 0.0884 0.3236; 0.8179 0.0873 0.0602; 0.6148 0.8819 0.8707; 0.6327 0.8983 0.6224; 0.6190 0.8977 0.3721; 0.6442 0.8865 0.1211; 0.6862 0.6383 0.8121; 0.5660 0.6649 0.5651; 0.6850 0.6582 0.3211; 0.5678 0.6572 0.0669; 0.5966 0.3775 0.8916; 0.6461 0.4050 0.6466; 0.6210 0.3968 0.3853; 0.6324 0.3959 0.1329; 0.6770 0.1532 0.8244; 0.5685 0.1683 0.5699; 0.6893 0.1619 0.3237; 0.5725 0.1524 0.0822; 0.3635 0.8535 0.8765; 0.3833 0.8558 0.6283; 0.3700 0.8520 0.3776; 0.3950 0.8555 0.1255; 0.4292 0.5882 0.8252; 0.3179 0.5929 0.5761; 0.4351 0.5860 0.3208; 0.3129 0.5887 0.0776; 0.3535 0.3555 0.8768; 0.3847 0.3577 0.6276; 0.3685 0.3549 0.3786; 0.3818 0.3474 0.1280; 0.4321 0.0909 0.8266; 0.3175 0.0899 0.5750; 0.4367 0.0909 0.3263; 0.3184 0.0847 0.0700; 0.1024 0.9051 0.8970; 0.1305 0.8993 0.6343; 0.1192 0.8963 0.3824; 0.1526 0.8752 0.1420; 0.1783 0.6661 0.8220; 0.0664 0.6642 0.5751; 0.1819 0.6550 0.3292; 0.0661 0.6528 0.0701; 0.1061 0.3934 0.8713; 0.1351 0.3962 0.6223; 0.1179 0.3917 0.3725; 0.1307 0.3843 0.1213; 0.1798 0.1621 0.8147; 0.0654 0.1625 0.5680; 0.1851 0.1597 0.3185; 0.0629 0.1349 0.0673"}}, "run_times": ["one phase's search with PET-MAD, and its r²SCAN+rVV10 relaxations in our DFT code, 3 runs (96 atoms): 198 to 278 s each on 4 vCPUs (AMD EPYC).", "one phase's search with PET-MAD, and its r²SCAN+rVV10 relaxations in our DFT code, 3 runs (96 atoms): 180 to 266 s each on 8 vCPUs (AMD EPYC).", "one phase's r²SCAN+rVV10 relaxations in our DFT code as a clamped film, with starts and steps from PET-MAD, 3 runs (96 atoms): 238 to 383 s each on 8 vCPUs (AMD EPYC).", "r²SCAN+rVV10 relaxations and responses to fields and strains, for 3 phases, in our DFT code (96 atoms): 2,939 s on 16 vCPUs (AMD EPYC).", "the phases relaxed again in r²SCAN, in our DFT code, with steps from PET-MAD (96 atoms): 233 s on 8 vCPUs (AMD EPYC).", "r²SCAN relaxations and responses to fields and strains, for 3 phases, in our DFT code (96 atoms): 1,552 s on 16 vCPUs (AMD EPYC).", "the phases relaxed again in PBEsol, in our DFT code, with steps from PET-MAD (96 atoms): 145 s on 8 vCPUs (AMD EPYC).", "PBEsol relaxations and responses to fields and strains, for 3 phases, in our DFT code (96 atoms): 1,031 s on 16 vCPUs (AMD EPYC).", "the phases relaxed again in LDA, in our DFT code, with steps from PET-MAD (96 atoms): 136 s on 8 vCPUs (AMD EPYC).", "LDA relaxations and responses to fields and strains, for 3 phases, in our DFT code (96 atoms): 1,339 s on 16 vCPUs (AMD EPYC).", "HSE06 single points in our DFT code, with a search for lower electronic states (96 atoms): 22 s on one H200."]}